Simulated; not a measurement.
{"material": "amorphous As₁₈Ge₁₄Ga₆Se₆₂", "family": "infrared chalcogenide glasses", "design": {"base": "Se", "second": "Ga", "second_percent": 6, "third": "As", "third_percent": 18, "fourth": "Ge", "fourth_percent": 14}, "nominal_atomic_percent": {"As": 18.0, "Ga": 6.0, "Ge": 14.0, "Se": 62.0}, "method": "One cell of this glass, which learned potentials quenched from the melt and DFT then relaxed. One cell's values scatter about the glass's. The melts were cooled under a load, which was chosen to bring six trial glasses near their measured densities. So fast a quench leaves more disorder than a real glass has, and the composition may really crystallise or unmix. VASP then calculated the cells in r²SCAN+rVV10 at one k-point, without spin. A learned potential proposes how the ions follow a strain or a field, and directions in which it slides are pinned. That can leave one cell's modulus a fifth too high. The moduli are Voigt's averages, an upper bound. Neighbours are counted within 0.4 Å of the sum of their covalent radii but not across four-membered rings, and their means are over the atoms. The mean bond length averages each kind of bond's median. The formation energy is from the elements' crystals and molecules, with no correction. The electrons' responses are plain r²SCAN's. The spectrum is of independent electrons on a finer mesh, with the empty bands raised by HSE06's shift. Tauc's line is fitted where α is 100,000 to 400,000 per cm. The index is at 1550 nm, from that spectrum alone. The index leaves out the defects' absorption, below the Tauc gap or under 0.25 eV in r²SCAN. A nearly gapless cell's index can be a fifth from the others'.", "check_against_measurements": {"summary": "Against measurements on chalcogenide films and glasses, this method's mean error, and its root-mean-square error in a change, were: density 3% low and 4% (32 cases, and 1 with no value); Young's modulus 14% low and 20% (32 cases); index 7% high and 11% (18 cases); dielectric constant κ 4% high and 24% (8 cases, and 2 with no value); Tauc gap 22% low and 29% (27 cases). Over amorphous materials of all sorts, they were 1% high and 2% for 50 bond lengths, and 1% high and 13% for 53 coordination numbers. Between like materials the Tauc gap did no better than predicting no change. There were too few cases to judge dielectric constant κ. No formation energy or thermal conductivity was compared.", "properties": {"density": {"bar": "met", "least_change_taken_as_resolved": "10%"}, "Young's modulus": {"bar": "missed, with an error in a change of 20%, against a bar of 13% and 44% for predicting no change", "least_change_taken_as_resolved": "22%"}, "refractive index": {"bar": "missed, with an error in a change of 11%, against a bar of 3.5% and 22% for predicting no change", "least_change_taken_as_resolved": "13%"}, "mean bond length": {"bar": "missed, with an error in a change of 2.7% among films, against a bar of 2% and 22% for predicting no change", "least_change_taken_as_resolved": "4%"}, "mean coordination number": {"bar": "missed, with an error in a change of 13% (15% among films), against a bar of 10% and 69% for predicting no change", "least_change_taken_as_resolved": "17%"}}, "failed": {"Tauc gap, between like materials": "an error in a change of 29%, against a bar of 9% and 24% for predicting no change"}}, "atoms_in_the_cell": {"As": 18, "Ga": 6, "Ge": 14, "Se": 62}, "density_g_per_cm3": 4.412, "youngs_modulus_gpa": 19.005, "mean_coordination": 2.64, "mean_bond_length_angstrom": 2.41, "formation_energy_ev_per_atom": -0.185, "bulk_modulus_gpa": 13.716, "shear_modulus_gpa": 7.488, "failures": [], "structure_from_the_learned_potential": {"cubic_cell_side_angstrom": 14.272, "positions_angstrom": {"As": [[10.227, 13.671, 7.661], [12.741, 12.868, 5.035], [11.183, 7.097, 3.205], [8.027, 2.678, 12.516], [5.072, 9.68, 9.695], [11.175, 3.469, 14.243], [5.658, 6.836, 12.518], [1.927, 10.085, 7.373], [8.255, 8.598, 10.764], [11.801, 11.363, 3.297], [9.663, 12.793, 0.635], [4.567, 3.451, 13.784], [13.464, 7.938, 7.819], [1.908, 3.123, 8.18], [10.741, 6.405, 12.409], [2.491, 7.536, 0.357], [10.404, 6.313, 6.69], [9.301, 10.615, 1.924]], "Ga": [[14.243, 12.787, 8.256], [5.678, 11.531, 6.927], [0.468, 10.451, 11.137], [0.476, 0.965, 5.725], [9.62, 3.726, 3.703], [11.687, 10.73, 8.728]], "Ge": [[0.459, 6.815, 3.475], [7.849, 2.167, 6.571], [1.891, 1.878, 11.251], [8.257, 1.144, 9.57], [4.959, 12.866, 2.179], [7.761, 6.784, 4.53], [12.25, 10.327, 14.175], [3.359, 5.044, 10.618], [6.212, 9.927, 3.758], [1.354, 4.088, 0.823], [5.505, 0.413, 4.439], [1.111, 0.617, 13.967], [1.523, 3.789, 4.562], [2.887, 11.627, 13.705]], "Se": [[13.703, 2.737, 4.508], [9.902, 2.133, 5.552], [6.104, 2.628, 5.059], [12.97, 8.182, 4.423], [1.465, 5.964, 5.504], [9.531, 8.418, 4.409], [6.04, 11.823, 9.3], [2.948, 3.976, 2.73], [6.765, 8.15, 8.933], [13.74, 5.414, 1.886], [7.072, 13.564, 3.028], [11.165, 4.93, 8.522], [0.094, 1.959, 1.285], [3.531, 7.258, 11.408], [7.504, 10.74, 5.588], [10.175, 2.301, 1.938], [3.804, 9.532, 0.12], [5.582, 7.684, 4.299], [13.34, 5.514, 7.834], [14.246, 0.666, 11.846], [1.24, 12.758, 0.724], [13.085, 12.018, 10.276], [11.274, 12.245, 13.201], [6.607, 2.494, 0.276], [4.251, 9.404, 7.264], [5.051, 12.637, 14.095], [2.169, 8.223, 2.636], [2.678, 2.202, 6.042], [1.15, 8.755, 9.364], [12.052, 4.657, 11.694], [5.164, 3.746, 11.471], [3.06, 1.322, 9.289], [6.471, 9.111, 12.436], [3.578, 4.904, 8.264], [8.078, 5.786, 6.69], [10.327, 8.996, 0.471], [0.733, 13.209, 4.479], [7.754, 14.13, 7.52], [7.565, 3.234, 8.695], [2.522, 11.701, 11.386], [10.596, 0.836, 9.565], [11.608, 8.396, 9.189], [3.32, 1.174, 13.041], [13.775, 9.057, 12.839], [9.583, 5.238, 14.23], [4.134, 11.066, 3.519], [7.821, 5.095, 2.941], [7.135, 0.581, 11.538], [1.251, 4.164, 11.261], [11.107, 13.501, 2.428], [13.541, 10.532, 1.884], [10.088, 1.636, 12.994], [9.518, 11.59, 8.639], [13.158, 11.124, 6.751], [11.358, 5.14, 4.689], [2.282, 12.24, 8.254], [4.779, 6.487, 0.501], [3.74, 0.538, 2.833], [7.064, 9.863, 1.517], [13.628, 0.737, 7.832], [4.625, 13.635, 6.377], [8.744, 6.289, 10.903]]}}, "structure_relaxed_by_dft": {"cubic_cell_side_angstrom": 14.245, "positions_angstrom": {"As": [[10.289, 13.812, 7.657], [12.596, 12.792, 5.051], [11.238, 7.135, 3.142], [7.958, 2.785, 12.576], [5.149, 9.637, 9.67], [11.412, 3.167, 14.049], [5.678, 6.836, 12.347], [1.995, 10.041, 7.358], [8.346, 8.512, 10.745], [11.53, 11.172, 3.45], [9.635, 12.614, 0.537], [4.509, 3.782, 13.979], [13.454, 7.804, 7.766], [1.808, 3.125, 8.234], [10.982, 6.148, 12.222], [2.506, 7.553, 0.45], [10.231, 6.303, 6.582], [9.445, 10.297, 1.531]], "Ga": [[0.012, 12.745, 8.236], [5.774, 11.544, 6.927], [0.57, 10.436, 11.074], [0.37, 0.995, 5.71], [9.5, 3.701, 3.468], [11.769, 10.687, 8.644]], "Ge": [[0.495, 6.832, 3.59], [7.851, 2.282, 6.573], [1.661, 1.949, 11.408], [8.301, 1.259, 9.643], [4.924, 12.944, 2.217], [7.708, 6.724, 4.326], [12.181, 10.266, 13.934], [3.224, 5.064, 10.671], [6.294, 9.983, 3.721], [1.316, 3.923, 0.96], [5.486, 0.513, 4.495], [1.045, 0.503, 14.093], [1.589, 3.831, 4.675], [2.856, 11.587, 13.723]], "Se": [[13.685, 2.907, 4.608], [9.745, 2.046, 5.283], [5.99, 2.742, 5.188], [12.946, 8.156, 4.565], [1.566, 6.021, 5.624], [9.443, 8.39, 4.247], [6.18, 11.762, 9.296], [2.991, 4.103, 2.828], [6.818, 8.031, 8.935], [13.759, 5.458, 1.978], [7.044, 13.701, 3.017], [11.002, 4.839, 8.357], [0.22, 1.747, 1.628], [3.489, 7.308, 11.38], [7.588, 10.795, 5.538], [10.837, 2.365, 2.103], [3.859, 9.504, 0.097], [5.581, 7.732, 4.115], [13.204, 5.403, 7.732], [13.981, 0.762, 12.066], [1.125, 12.534, 0.77], [13.11, 11.96, 10.263], [11.387, 12.363, 13.145], [6.531, 2.674, 0.358], [4.339, 9.395, 7.244], [4.958, 12.704, 14.097], [2.121, 8.327, 2.663], [2.625, 2.14, 6.136], [1.232, 8.714, 9.344], [11.861, 4.191, 11.371], [5.001, 3.78, 11.615], [2.825, 1.315, 9.449], [6.531, 9.11, 12.34], [3.574, 4.826, 8.344], [7.909, 5.687, 6.481], [10.182, 8.917, 13.944], [0.546, 13.263, 4.354], [7.788, 14.237, 7.606], [7.797, 3.396, 8.703], [2.577, 11.73, 11.402], [10.612, 0.821, 9.725], [11.587, 8.342, 9.096], [3.139, 1.243, 13.126], [13.916, 9.057, 12.825], [10.113, 5.146, 0.048], [4.184, 11.078, 3.51], [7.719, 5.076, 2.672], [6.991, 0.769, 11.521], [1.057, 4.265, 11.247], [10.917, 13.291, 2.479], [13.117, 10.189, 1.88], [9.844, 1.498, 13.115], [9.632, 11.631, 8.454], [13.255, 11.05, 6.7], [11.185, 5.17, 4.584], [2.326, 12.201, 8.24], [4.935, 6.435, 0.428], [3.655, 0.59, 2.94], [7.071, 10.124, 1.446], [13.528, 0.701, 7.828], [4.688, 13.636, 6.426], [8.768, 6.194, 11.058]]}}, "run_times": ["melt and quench on a learned NEP in LAMMPS, and an anneal on PET-MAD-S 1.6, 6 runs (100 atoms): 705 to 1,237 s each on 4 vCPUs (AMD EPYC, Intel Xeon).", "r²SCAN+rVV10 relaxation in VASP, 6 runs (100 atoms): 417 to 2,350 s each on 16 vCPUs (AMD EPYC, Intel Xeon).", "r²SCAN response to a field in VASP, 4 runs (100 atoms): 1,750 to 2,297 s each on 16 vCPUs (AMD EPYC, Intel Xeon).", "r²SCAN+rVV10 force constants in VASP, 4 runs (100 atoms): 417 to 1,041 s each on 16 vCPUs (AMD EPYC, Intel Xeon).", "r²SCAN+rVV10 elastic constants in VASP, 6 runs (100 atoms): 791 to 1,282 s each on 16 vCPUs (AMD EPYC, Intel Xeon).", "HSE06 levels in VASP, 4 runs (100 atoms): 172 to 358 s each on 16 vCPUs (AMD EPYC, Intel Xeon).", "r²SCAN optical spectrum in VASP, 4 runs (100 atoms): 404 to 641 s each on 16 vCPUs (AMD EPYC, Intel Xeon)."]}